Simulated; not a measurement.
{"step": "BH3* + Br* → BH2* + HBr*", "covered_by": "Br*, 7 in the cell, or 6.2 a nm²", "face": "Mo(110)", "about": "Part of a network of reactions for the thermal atomic layer deposition of Mo on itself. The slab was cut from the crystal at rev-vdW-DF2's lattice (a = 3.149 Å), and is 6.7 Å thick, with its lowest 50% of atoms held. In rev-vdW-DF2's tests of this slab with Cl, CO and an adatom, a finer k-mesh than the energies' moved an energy of adsorption by up to 0.03 eV (1.5%), a wider cell (where the site was the same) by 0.02 eV (0.8%), and more held layers by 0.02 eV (0.9%), where the percentages are of those energies' mean size. ", "method": "Plane-wave PAW DFT in our DFT code. rev-vdW-DF2 made the structures and vibrations, from starts that learned potentials proposed, and r²SCAN+rVV10, optB88-vdW and RPBE are single points on those structures. optB88-vdW is close kin to rev-vdW-DF2, so their agreement shows little. RPBE has no dispersion, so it binds large fragments too weakly, to the slab and to each other. A star marks what is adsorbed. Energies are electronic, with no zero-point energy unless they say so. PET-MAD ran with D3 dispersion. The slab is Mo64, with its lowest 32 atoms held, in a cell of 1.12 nm² by 25 Å, with a dipole correction. Its k-mesh is 2×2 shifted for structures and 3×3 for energies, which are extrapolated from a Gaussian smearing of 0.2 eV. Each energy had a search for lower electronic states. rev-vdW-DF2's also tested for a magnet, and the other methods have spin only where it found one. In a bond or a structure the slab's atoms are marked (s) and the layer's (l), and z is from the slab's highest atom under the layer alone. Atoms count as bonded within 1.22 times the sum of their covalent radii plus 0.1 Å, and hollows of different stacking aren't told apart. Wavenumbers are with the slab held still, so by the reduced mass the stretch of a bond to one of its atoms is too low, by up to about half where that atom is much the lighter. The layer is held still too, so the stretch of a heavy atom's bond to one of its light atoms can be several times too low. The layer's copies are spectators, and whatever the equation names is added to them. Every structure has that same count, which stay whole on the slab but are arranged anew, and its energy is taken against the layer alone, as its own search arranged it, which needn't be the lowest way. What is added can squeeze the spectators into the rest of a small cell, which can cost more than on a wide face at this coverage. Only a metal atom that is added, bare or in a complex, may bond to spectators, and not if one of its ligands is their like. Any other bond to one counts as another species, and so as another step. Whether such a layer would form, or last at a process's temperature, isn't tested here. Each reactant and product is at its lowest found, in a cell of its own with the whole layer.", "the_layer_alone_in_rev-vdW-DF2": {"copies_by_their_bonds": {"Br to 3 Mo": 6, "Br to 4 Mo": 1}}, "search": "The learned potential PET-MAD began 36 scans and 80 guesses with the bonds half made, tried tops in 80 further arrangements of the spectators, and refined the lowest. DFT tried 1 of its lowest paths, and a lower one may exist. Moves between sites, of the spectators too, are taken to be faster than the step.", "known_errors": ["Against 15 barriers of small molecules on Ru, Rh, Ir and NiAl, derived from measurements (three are those of functionals that match molecular beams, one of them RPBE), the mean absolute error was 0.41 eV (46% of the mean size) in rev-vdW-DF2, 0.50 (55%) in r²SCAN+rVV10, 0.35 (39%) in optB88-vdW and 0.16 (18%) in RPBE. On average rev-vdW-DF2 put the 7 from the gas 0.56 eV (77%) too low, the 5 splittings on the surface 0.29 eV (31%) too low and the 3 recombinations 0.28 eV (22%) too high. In rev-vdW-DF2, 29 differences between them of over 0.2 eV (0.87 on average) were 58% off, and 86% had the right sign. So rev-vdW-DF2 missed our pass mark (0.2 eV and 25%, with differences under 50% off and 85% right in sign). RPBE met it. Trends between faces are barely tested. No measured case had a halogen, a precursor or a large ligand, or was on Mo or a silicide.", "That check is of clean faces. Among spectators only two values were checked, water's binding among O on Ru and CO's barrier to burning among O on Rh (with 0.44 of a layer, against the measured 0.5), and the mean absolute error was 0.18 eV (20% of the mean size) in rev-vdW-DF2, 0.33 (37%) in r²SCAN+rVV10, 0.18 (21%) in optB88-vdW and 0.27 (30%) in RPBE. These are too few for a pass.", "A lower arrangement may exist. A fragment that is no step's reactant has seldom had such a start.", "Of 161 random states and tops on covered faces, a search twice as long from another seed found one lower by over 0.1 eV for 29 (18%), by 1.12 eV at most, and only a higher one for 25. It found one for 1 of the 2 that had none.", "In 14 random cases with no spin in the narrower cells, VASP's r²SCAN+rVV10 gave the saddles' heights over their two ends within 0.008 eV of this program's on average (1.0% of their mean size), and 0.04 eV at worst."], "outcome": "The top is a saddle that was converged on DFT's forces, with a negative curvature along its mode. DFT relaxations from its two sides gave the structures before and after it. Those could stop at 0.05 eV/Å, so either may be a shelf and no true minimum.", "top_above_the_reactants_eV": {"covered": {"rev-vdW-DF2": 2.67, "r²SCAN+rVV10": 2.83, "optB88-vdW": 2.74, "RPBE": 2.51, "range": "0.32 eV, 12% of their mean size (0.16 eV without RPBE)"}}, "top_above_the_products_eV": {"covered": {"rev-vdW-DF2": 0.74, "r²SCAN+rVV10": 0.77, "optB88-vdW": 0.81, "RPBE": 0.71, "range": "0.10 eV, 13% of their mean size (0.07 eV without RPBE)"}}, "reaction_energy_eV": {"covered": {"rev-vdW-DF2": 1.93, "r²SCAN+rVV10": 2.06, "optB88-vdW": 1.94, "RPBE": 1.8, "range": "0.26 eV, 13% of their mean size (0.13 eV without RPBE)", "signs": "agree"}, "clean": {"rev-vdW-DF2": 2.36, "r²SCAN+rVV10": 2.49, "optB88-vdW": 2.39, "RPBE": 2.29}}, "rates": {"about": "By transition-state theory, at kT/h over the highest in free energy of the top and the two sides, with no tunnelling, diffusion or count of equivalent paths. Where two fragments meet, a constant is per site, and is to be multiplied by both coverages. The adsorbate's atoms vibrate harmonically on a rigid slab, with imaginary modes and those under 50 cm⁻¹ raised to that, which understates the entropy of what is loosely bound. They leave out the layer's own vibrations and the entropy of its arrangements.", "°C": [200, 300, 400], "forward": {"rev-vdW-DF2_zero_point_change_to_the_top_eV": -0.16, "rev-vdW-DF2_prefactor_over_the_top_at_300_°C_per_s": "3.8e+13", "log10_rate_constant_per_s": {"rev-vdW-DF2": [-13.2, -8.5, -5.1], "r²SCAN+rVV10": [-14.9, -9.9, -6.3], "optB88-vdW": [-14.0, -9.1, -5.7], "RPBE": [-11.5, -7.1, -3.9], "range": [3.4, 2.8, 2.4], "range_without_RPBE": [1.7, 1.4, 1.2]}}, "backward": {"rev-vdW-DF2_zero_point_change_to_the_top_eV": -0.07, "rev-vdW-DF2_prefactor_over_the_top_at_300_°C_per_s": "6.4e+12", "log10_rate_constant_per_s": {"rev-vdW-DF2": [5.6, 6.9, 7.8], "r²SCAN+rVV10": [5.3, 6.6, 7.6], "optB88-vdW": [4.9, 6.3, 7.3], "RPBE": [6.0, 7.2, 8.0], "range": [1.1, 0.9, 0.7], "range_without_RPBE": [0.7, 0.6, 0.5]}}}, "in_rev-vdW-DF2": {"apart": {"BH3*": "B to 3 Mo; H to 1 Mo (×2)", "Br*": "Br to 3 Mo", "BH2*": "B to 3 Mo; H to 1 Mo", "HBr*": "Br to 1 Mo"}, "along_the_path": {"before": {"eV_against_the_top_on_the_structures_mesh": -1.06, "parting_B1–H3_Å": 1.26, "forming_H3–Br5_Å": 2.46, "bonded": "B to 3 Mo; H to 1 Mo (×3); Br to 3 Mo"}, "top": {"eV_against_the_top_on_the_structures_mesh": 0.0, "parting_B1–H3_Å": 1.52, "forming_H3–Br5_Å": 1.76, "bonded": "B to 3 Mo; H to 1 Mo"}, "after": {"eV_against_the_top_on_the_structures_mesh": -0.32, "parting_B1–H3_Å": 3.08, "forming_H3–Br5_Å": 1.45, "bonded": "B to 4 Mo; H to 1 Mo"}}, "at_the_top": {"bonds_to_the_slab_Å": {"B1–Mo(s)": [2.2, 2.27, 2.35], "H2–Mo(s)": [1.97]}, "own_bonds_Å": {"B1–H2": 1.28, "B1–H3": 1.52, "B1–H4": 1.24, "H3–Br5": 1.76}, "bader_charge_e": -0.95, "bader_charges_e": {"B1": 0.47, "H2": -0.5, "H3": 0.01, "H4": -0.53, "Br5": -0.4}, "work_function_eV": {"the_layer_alone": 4.38, "with_it": 5.1}, "wavenumbers_cm-1": "620i 34 47 93 307 341 490 529 613 650 810 945 1144 1958 2270", "to_the_nearest_spectators_Å": ["H4–Br(l) 2.91", "H2–Br(l) 3.11", "Br5–Br(l) 3.54"], "structure_Å": "B1 0.00 0.00 1.38; H2 0.02 -1.25 1.68; H3 -1.33 0.22 2.08; H4 0.85 0.68 1.96; Br5 -2.12 -0.01 3.63; Mo(s) -0.61 -1.43 -0.18; Mo(s) -1.51 1.15 -0.01; Mo(s) 1.22 1.15 -0.15; Br(l) 3.50 -0.52 2.00; Br(l) 1.92 -3.66 2.13; Br(l) -1.39 3.02 1.96"}}, "run_times": ["a search for a fragment's layers with the learned potential PET-MAD (78 atoms): 1,186 s on 16 vCPUs (AMD EPYC).", "anneals by molecular dynamics, and relaxations with a learned potential, and not DFT (71 atoms): 87 s on one shared H100.", "relaxations with a learned potential, and not DFT (71 atoms): 1 s on one shared H100.", "rev-vdW-DF2 relaxation of a slab in our DFT code, 4 runs (71 atoms): 37 to 54 s each on 16 vCPUs (AMD EPYC).", "rev-vdW-DF2 single point on a slab in our DFT code, with a search for lower electronic states, 4 runs (71 to 76 atoms): 45 to 529 s each on 16 vCPUs (AMD EPYC, Intel Xeon).", "a search for a fragment's poses with the learned potential PET-MAD (68 atoms): 85 s on 16 vCPUs (AMD EPYC).", "a search for a step's saddles with the learned potential PET-MAD, 2 runs (69 to 76 atoms): 424 to 1,472 s each on 16 vCPUs (AMD EPYC, Intel Xeon).", "a search for a fragment's poses among spectators with the learned potential PET-MAD (75 atoms): 144 s on 16 vCPUs (Intel Xeon).", "rev-vdW-DF2 search for a saddle and its ends in our DFT code, with the learned potential PET-MAD choosing the steps (76 atoms): 467 s on 16 vCPUs (AMD EPYC).", "r²SCAN+rVV10 single point on a slab in our DFT code, with a search for lower electronic states, 2 runs (71 to 76 atoms): 154 to 386 s each on 16 vCPUs (AMD EPYC, Intel Xeon).", "optB88-vdW single point on a slab in our DFT code, with a search for lower electronic states, 2 runs (71 to 76 atoms): 54 to 116 s each on 16 vCPUs (AMD EPYC, Intel Xeon).", "RPBE single point on a slab in our DFT code, with a search for lower electronic states, 2 runs (71 to 76 atoms): 45 to 616 s each on 16 vCPUs (AMD EPYC, Intel Xeon).", "rev-vdW-DF2 force constants of an adsorbate by finite differences in our DFT code (76 atoms): 1,555 s on 16 vCPUs (Intel Xeon)."]}